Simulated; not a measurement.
{"formula": "AlAs", "crystal": "AlAs", "space_group": "F-43m", "property": "how much a point defect lowers the lattice thermal conductivity", "of": {"defect": "Ti on Al's site", "site": "4a (0, 0, 0)", "charge": 1, "unpaired_electrons": 0, "guest's_distance_from_that_site_in_r²SCAN_Å": 0.01, "masses_amu": {"Ti": 47.9, "Al": 27.0}, "1e20_per_cm3_as_percent_of_the_atoms": 0.23}, "series": ["Defects on Al's site in AlAs, at a charge of +1, as scatterers of heat", "Ti on Al's site in AlAs, at each charge, as a scatterer of heat", "Ti on Al's site in different crystals, at a charge of +1, as a scatterer of heat"], "method": {"programs": "VASP 6.6.1 for the forces, phono3py 4.13 for three-phonon scattering and the Boltzmann equation, FourPhonon 1.3 for four-phonon scattering, and our own scripts for the sum over the three lowest branches, isotope scattering (by Tamura's formula), relaxations, force constants and T-matrix", "steps": ["The defect's spin and starting structure were taken from a separate search of ours in VASP, among several structures. By that search's energies in r²SCAN, set against HSE06's band edges, this is its stable charge for Fermi levels from 0 to 1.01 eV above the valence-band top, in a gap of 2.09 eV.", "It was relaxed in r²SCAN in supercells of 64 and 216 sites, and from r²SCAN's structure in HSE06 and in PBEsol in 64, each at that method's own lattice constants, in a uniform background charge. Since one k-point can distort a defect in the small supercell, r²SCAN relaxed it there with 4 symmetric ones, and the force that one alone then leaves was taken out of the other two methods' relaxations. Its distances and stretching constants are given for the large supercell in r²SCAN, and for the small one in the other two.", "In each of those, force constants were calculated for the guest and its first neighbours, and for any far-moved or spin-bearing atoms and their neighbours, by moves of ±0.02 Å, with symmetry used for equivalent atoms. In r²SCAN's small supercell that was done for the nearest 17 atoms, out to about the second neighbours, and every method takes the outer ones' part from there. HSE06 and PBEsol take the change from the small supercell to the large one from r²SCAN. Further out, to about 11 Å, the change in the force constants comes from the defect's strain and the pure crystal's third-order constants.", "Each phonon's rate of scattering is the T-matrix's, which holds to all orders for one defect in an endless crystal (after Mingo and others, 2010). It's averaged over the defect's orientations, multiplied by the concentration, and added to the phonon's other rates. A rate that is given for a frequency is a weighted mean over the phonons within about 12% of it, each scaled to it as the fourth power (or within about 20% and as the square, for the pure crystal's). So near a sharp resonance it can be far from the rate at that very frequency. Mass and bonds interfere, so their separate parts don't add up to the whole. A resonance here is a frequency at which one scattering channel's phase shift rises through an odd multiple of π/2, where that channel scatters as strongly as it can. It may be sharp or very broad, and is counted only if the shift goes on by at least 0.1π before it falls back. The shifts are found with the crystal's spectrum smoothed over about 0.2% of its highest frequency, so a resonance that needs a sharper feature of that spectrum, such as a flat band's edge, isn't counted. In 200 tests on coarser grids of frequencies and wavevectors, 96% gave the same result within 3%. In the others the lowest resonance moved by up to 60%, or was found on only one grid.", "The pure crystal was relaxed in each method, at 0 K and with no thermal expansion. HSE06's was relaxed in r²SCAN with the hybrid's change in the forces and stress added, as found in a supercell of 64 atoms.", "Its harmonic force constants come from moving each atom by ±0.02 Å, in r²SCAN in a supercell of 216 atoms. HSE06's and PBEsol's are those, plus the method's own difference from r²SCAN in 64 atoms. Each supercell has one k-point, away from Γ, and a cutoff of 420 eV. The dipoles' long-range part has VASP's Born charges in PBEsol, and the electronic permittivity in r²SCAN from our DFT code. It's multiplied by 0.99 in HSE06 and 0.89 in PBEsol, as fitted to their distant force constants.", "Its third- and fourth-order constants were fitted to the forces in small, randomly shaken supercells, in r²SCAN and in PBEsol. HSE06 has no fit of its own. It takes r²SCAN's, with the third order multiplied by 1.01, the ratio of the two methods' cubic forces in one shaken supercell.", "The conductivity is the lattice's alone, with three-phonon, four-phonon and natural isotope scattering, and is a mean over directions unless one is named. Relaxation times were summed over a mesh of 29,791 wavevectors, except in the three lowest branches, which our own script summed over 6,000 distinct ones that crowd towards Γ. There the three- and four-phonon rates are interpolated, with the three-phonon ones near Γ calculated on meshes two and four times as fine. For longer waves than were calculated, both are taken to fall as the square of the frequency. What the full solution of the Boltzmann equation adds to the relaxation times' result was taken from a mesh of 9,261 wavevectors, and the tunnelling between branches was added."], "known_error": "This method missed our pass mark against measurements at 300 K. For 11 impurities that give few free carriers, r²SCAN's added thermal resistivity is typically off by a factor of 1.6, either way, where the mark was 1.5. The worst three are off by 2.5 to 3, and the conductivity itself typically by 22%. Of 21 pairs of their samples that differ clearly, 15 are in the right order. A twelfth impurity gave no result. It's much worse for dopants that give free carriers. For five in Si, 3C-SiC and GaN, the measured added resistivity is typically four times r²SCAN's, and can be far more, probably because the carriers' own scattering is left out. So these values aren't those of a crystal with that many free carriers. The change in the force constants is cut off beyond the nearest atoms, in every method alike. Against r²SCAN's own forces for a frozen sound wave, on ten dopants, that put the bonds' part of the scattering off by about 10% in the middle of the acoustic band, and by a typical factor of 1.5 (2.7 at worst) at the lowest frequencies tested, either way. Against published calculations of 12 defects, r²SCAN's added resistivity is within 40% for nine. For three shallow dopants it's about two to four times smaller than theirs, which we haven't explained."}, "results": {"r²SCAN": {"mean_conductivity_at_300_K_without_free_carriers_W_per_m_K": {"pure": 99.9, "1e17 per cm³": 99.7, "1e18 per cm³": 97.9, "1e19 per cm³": 84.1, "1e20 per cm³": 44.8, "1e21 per cm³": 16.1}, "defects_per_cm3_that_lower_it_by": {"a tenth": 5.6e+18, "half": 7.5e+19}, "with_1e20_defects_per_cm3": {"fall_at_300_K_percent": 55, "added_thermal_resistivity_at_300_K_m_K_per_kW": 12, "conductivity_at_300_K_with_part_of_the_scattering_W_per_m_K": {"the change of mass alone": 84.0, "the change of the bonds alone": 48.3}, "other_conductivities_W_per_m_K": {"at 200 K": {"pure": 173, "with_defects": 61.9}, "at 400 K": {"pure": 68.4, "with_defects": 35.7}, "at 600 K": {"pure": 39.9, "with_defects": 25.4}, "with boundaries that limit free paths to 20 nm, at 300 K": {"pure": 9.52, "with_defects": 7.46}, "with boundaries that limit free paths to 100 nm, at 300 K": {"pure": 27.6, "with_defects": 16.4}, "with boundaries that limit free paths to 1000 nm, at 300 K": {"pure": 68.7, "with_defects": 30.5}}, "below_which_half_of_the_heat_is_carried_by_relaxation_times_at_300_K": {"frequency_THz": {"pure": 2.5}, "free_path_nm": {"pure": 350}}, "mean_scattering_rates_of_phonons_at_300_K_per_ns": {"0.5 THz": {"by_the_defects": 0.026, "by_their_mass_alone": 0.0012, "by_their_bonds_alone": 0.025, "in_the_pure_crystal": 1.0}, "1 THz": {"by_the_defects": 0.47, "by_their_mass_alone": 0.023, "by_their_bonds_alone": 0.45, "in_the_pure_crystal": 3.3}, "1.5 THz": {"by_the_defects": 2.9, "by_their_mass_alone": 0.15, "by_their_bonds_alone": 2.7, "in_the_pure_crystal": 4.8}, "2 THz": {"by_the_defects": 13, "by_their_mass_alone": 0.8, "by_their_bonds_alone": 10, "in_the_pure_crystal": 7.1}, "3 THz": {"by_the_defects": 58, "by_their_mass_alone": 6.9, "by_their_bonds_alone": 45, "in_the_pure_crystal": 18}, "4 THz": {"by_the_defects": 49, "by_their_mass_alone": 4.5, "by_their_bonds_alone": 44, "in_the_pure_crystal": 54}}}, "lowest_resonance": "none up to 4.5 THz, below which over 90% of the pure crystal's heat is carried", "the_guest's_neighbours": [{"to": "4 As", "distance_Å": 2.48, "stretching_constant_eV_per_Å2": 7.3}], "Al's_neighbours_in_the_pure_crystal": [{"to": "4 As", "distance_Å": 2.46, "stretching_constant_eV_per_Å2": 5.8}], "principal_stiffnesses_against_moving_that_atom_alone_eV_per_Å2": {"Ti": [12.5, 12.5, 12.5], "Al in the pure crystal": [10.1, 10.1, 10.1]}}, "HSE06": {"mean_conductivity_at_300_K_without_free_carriers_W_per_m_K": {"pure": 99.6, "1e17 per cm³": 99.4, "1e18 per cm³": 97.5, "1e19 per cm³": 83.6, "1e20 per cm³": 44.0, "1e21 per cm³": 15.3}, "defects_per_cm3_that_lower_it_by": {"a tenth": 5.6e+18, "half": 7.3e+19}, "with_1e20_defects_per_cm3": {"fall_at_300_K_percent": 56, "added_thermal_resistivity_at_300_K_m_K_per_kW": 13, "conductivity_at_300_K_with_part_of_the_scattering_W_per_m_K": {"the change of mass alone": 84.3, "the change of the bonds alone": 47.2}, "other_conductivities_W_per_m_K": {"at 200 K": {"pure": 173, "with_defects": 60.4}, "at 400 K": {"pure": 68.3, "with_defects": 35.2}, "at 600 K": {"pure": 40.2, "with_defects": 25.2}, "with boundaries that limit free paths to 20 nm, at 300 K": {"pure": 9.58, "with_defects": 7.43}, "with boundaries that limit free paths to 100 nm, at 300 K": {"pure": 27.6, "with_defects": 16.2}, "with boundaries that limit free paths to 1000 nm, at 300 K": {"pure": 68.2, "with_defects": 30.0}}, "below_which_half_of_the_heat_is_carried_by_relaxation_times_at_300_K": {"frequency_THz": {"pure": 2.5}, "free_path_nm": {"pure": 360}}, "mean_scattering_rates_of_phonons_at_300_K_per_ns": {"0.5 THz": {"by_the_defects": 0.03, "by_their_mass_alone": 0.0012, "by_their_bonds_alone": 0.028, "in_the_pure_crystal": 1.1}, "1 THz": {"by_the_defects": 0.53, "by_their_mass_alone": 0.023, "by_their_bonds_alone": 0.51, "in_the_pure_crystal": 3.3}, "1.5 THz": {"by_the_defects": 3.3, "by_their_mass_alone": 0.16, "by_their_bonds_alone": 3.1, "in_the_pure_crystal": 4.5}, "2 THz": {"by_the_defects": 15, "by_their_mass_alone": 0.84, "by_their_bonds_alone": 12, "in_the_pure_crystal": 7.2}, "3 THz": {"by_the_defects": 59, "by_their_mass_alone": 7.1, "by_their_bonds_alone": 47, "in_the_pure_crystal": 19}, "4 THz": {"by_the_defects": 50, "by_their_mass_alone": 4.6, "by_their_bonds_alone": 44, "in_the_pure_crystal": 46}}}, "lowest_resonance": "none up to 4.5 THz, below which over 90% of the pure crystal's heat is carried", "the_guest's_neighbours": [{"to": "4 As", "distance_Å": 2.47, "stretching_constant_eV_per_Å2": 7.3}], "Al's_neighbours_in_the_pure_crystal": [{"to": "4 As", "distance_Å": 2.46, "stretching_constant_eV_per_Å2": 5.9}], "principal_stiffnesses_against_moving_that_atom_alone_eV_per_Å2": {"Ti": [12.4, 12.4, 12.4], "Al in the pure crystal": [10.2, 10.2, 10.2]}}, "PBEsol": {"mean_conductivity_at_300_K_without_free_carriers_W_per_m_K": {"pure": 70.6, "1e17 per cm³": 70.5, "1e18 per cm³": 69.4, "1e19 per cm³": 61.0, "1e20 per cm³": 33.9, "1e21 per cm³": 12.3}, "defects_per_cm3_that_lower_it_by": {"a tenth": 6.8e+18, "half": 9e+19}, "with_1e20_defects_per_cm3": {"fall_at_300_K_percent": 52, "added_thermal_resistivity_at_300_K_m_K_per_kW": 15, "conductivity_at_300_K_with_part_of_the_scattering_W_per_m_K": {"the change of mass alone": 63.7, "the change of the bonds alone": 35.5}, "other_conductivities_W_per_m_K": {"at 200 K": {"pure": 122, "with_defects": 46.8}, "at 400 K": {"pure": 48.3, "with_defects": 26.9}, "at 600 K": {"pure": 28.2, "with_defects": 18.8}, "with boundaries that limit free paths to 20 nm, at 300 K": {"pure": 8.2, "with_defects": 6.21}, "with boundaries that limit free paths to 100 nm, at 300 K": {"pure": 21.5, "with_defects": 12.6}, "with boundaries that limit free paths to 1000 nm, at 300 K": {"pure": 47.8, "with_defects": 22.7}}, "below_which_half_of_the_heat_is_carried_by_relaxation_times_at_300_K": {"frequency_THz": {"pure": 2.1}, "free_path_nm": {"pure": 310}}, "mean_scattering_rates_of_phonons_at_300_K_per_ns": {"0.5 THz": {"by_the_defects": 0.052, "by_their_mass_alone": 0.0016, "by_their_bonds_alone": 0.05, "in_the_pure_crystal": 1.4}, "1 THz": {"by_the_defects": 1.0, "by_their_mass_alone": 0.031, "by_their_bonds_alone": 0.97, "in_the_pure_crystal": 3.4}, "1.5 THz": {"by_the_defects": 7.0, "by_their_mass_alone": 0.23, "by_their_bonds_alone": 6.6, "in_the_pure_crystal": 5.1}, "2 THz": {"by_the_defects": 48, "by_their_mass_alone": 1.7, "by_their_bonds_alone": 34, "in_the_pure_crystal": 14}, "3 THz": {"by_the_defects": 58, "by_their_mass_alone": 5.7, "by_their_bonds_alone": 53, "in_the_pure_crystal": 35}, "4 THz": {"by_the_defects": 50, "by_their_mass_alone": 4.3, "by_their_bonds_alone": 47, "in_the_pure_crystal": 43}}}, "lowest_resonance": "none up to 4.4 THz, below which over 90% of the pure crystal's heat is carried", "the_guest's_neighbours": [{"to": "4 As", "distance_Å": 2.46, "stretching_constant_eV_per_Å2": 7.3}], "Al's_neighbours_in_the_pure_crystal": [{"to": "4 As", "distance_Å": 2.46, "stretching_constant_eV_per_Å2": 5.8}], "principal_stiffnesses_against_moving_that_atom_alone_eV_per_Å2": {"Ti": [12.0, 12.0, 12.0], "Al in the pure crystal": [9.6, 9.6, 9.6]}}}, "agreement": "At 300 K, 1e20 of these defects per cm³ lower the mean conductivity by 55% in r²SCAN, 56% in HSE06 and 52% in PBEsol. So the methods roughly agree on the added resistivity, whose largest value is 1.25 times the smallest. Beside that of the Al that it replaces, the guest's mean stiffness is 24% higher in r²SCAN, 22% higher in HSE06 and 25% higher in PBEsol. In every method the change of the bonds alone scatters more than that of mass. None of them has a resonance in the range that was searched.", "structure": {"host": {"cell_in_Å": {"r²SCAN": {"a": 5.677}, "HSE06": {"a": 5.676}, "PBEsol": {"a": 5.682}}, "sites_in_r²SCAN": [["Al", "4a", 0.0, 0.0, 0.0], ["As", "4c", 0.25, 0.25, 0.25]], "starting_structure": "a measured one from the Crystallography Open Database"}, "the_guest's_place_in_r²SCAN_as_fractions_of_the_cell": [0.001, 0.001, 0.999], "nearby_atoms_in_r²SCAN_in_Å_from_the_guest_with_x_along_a_and_y_in_the_plane_of_a_and_b": [["Ti", 0.0, 0.0, 0.0], ["As", 1.43, 1.43, 1.44], ["As", -1.43, -1.43, 1.43], ["As", -1.44, 1.43, -1.43], ["As", 1.43, -1.44, -1.43], ["Al", 2.86, 2.86, -0.02], ["Al", 0.02, 2.86, -2.86], ["Al", 2.86, 0.02, -2.86], ["Al", -2.86, -2.86, -0.02], ["Al", -2.87, -0.03, -2.86], ["Al", 2.86, -0.03, 2.87], ["Al", 0.02, -2.86, 2.86], ["Al", 2.86, -2.87, 0.03], ["Al", -0.03, -2.87, -2.86], ["Al", -2.87, 2.86, 0.03], ["Al", -2.86, 0.02, 2.86], ["Al", -0.03, 2.86, 2.87]]}, "notes": {"on all the methods": ["These values are for this defect alone, spread at random, with no clusters or precipitates. The higher concentrations may be far more than the crystal can dissolve.", "A charged defect comes with free carriers or with other defects that balance its charge, and their own scattering is left out, as is any heat that carriers conduct. For a shallow dopant, the free carriers can scatter more than the dopant does.", "The charge's pull on the ions is included only within the supercell. In 16 tests in r²SCAN, carrying it on to 11 Å by Coulomb's law typically raised the added resistivity by about 10% (from −4 to +21%), so it's probably a little low here, unless other charges screen that pull. The rates at the lowest frequencies typically rose by half, and at most nearly threefold, while some others fell. In 56 more tests it moved the lowest resonance by over 10% in about a tenth, and at most by a factor of two.", "Spin–orbit coupling is left out.", "In r²SCAN, the added resistivity at 1e20 per cm³ changes by 0.85% without the finest mesh of wavevectors, by relaxation times, and by 2.7% if the second neighbours' own force constants come from the strain alone.", "The pure crystal's own force constants and scattering rates were calculated once beforehand, in 100 core-hours, which the runs below leave out.", "VASP prints its BRMIX warning once in a charged cell's first, rough run, since that starts from neutral atoms' density. That one is harmless."]}, "run_times": ["r²SCAN relaxation in VASP, 2 runs (64 to 216 atoms): 371 to 768 s each on 32 vCPUs (AMD EPYC).", "r²SCAN relaxation in VASP (64 atoms): 86 s on 16 vCPUs (AMD EPYC).", "r²SCAN force constants in VASP (64 atoms): 542 s on 16 vCPUs (Intel Xeon).", "the change in the force constants, and the supercell's stability, 4 runs: 1 to 3 s each on 4 vCPUs (AMD EPYC, Intel Xeon).", "r²SCAN force constants in VASP, 2 runs (216 atoms): 1,434 to 1,514 s each on 32 vCPUs (AMD EPYC, Intel Xeon).", "the T-matrix, and the Boltzmann equation in phono3py, 3 runs: 284 to 308 s each on 16 vCPUs (Intel Xeon).", "the scattering's phase shifts, for any resonances, 3 runs: 77 to 82 s each on 16 vCPUs (AMD EPYC, Intel Xeon).", "HSE06 relaxation in VASP (64 atoms): 275 s on 16 vCPUs (AMD EPYC).", "HSE06 force constants in VASP (64 atoms): 1,263 s on 16 vCPUs (AMD EPYC).", "PBEsol relaxation in VASP (64 atoms): 89 s on 16 vCPUs (AMD EPYC).", "PBEsol force constants in VASP (64 atoms): 170 s on 16 vCPUs (Intel Xeon)."]}